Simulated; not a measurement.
{"formula": "Sm2O2(CN2)", "space_group": "P-3m1", "property": "point defect", "of": {"defect": "Cr on Sm's site"}, "method": {"name": "r²SCAN supercell at one k-point, searched from several starting structures in PBEsol, corrected for its size, and set against HSE06's band edges", "program": "VASP 6.6.1, with our DFT code for the band edges and the permittivity, and pydefect 0.10.1 for the correction", "known_error": "Twenty-nine levels of Ti to Cu, nearly all in tetrahedral semiconductors, were 0.2 eV from measured ones on average, but both in gaps of over 3.5 eV were 0.8 too high; formation energies were 0.5 eV off for Schottky and Frenkel pairs, nearly all in halides, and a like calculation of neutral oxygen vacancies was 0.8 eV off."}, "notes": ["Charges from +4 to −3 were calculated, in a supercell of 63 atoms whose images lie 10.6 Å apart. There, at one mean-value k-point, away from Γ, VASP relaxed 48 defect structures with PBEsol, and then, with r²SCAN, the best at each charge that the defect held. A relaxation stops, often at its first step in the second functional, once it is predicted to gain under 4 meV more in the first or 8 meV in the second, and that gain is counted. One that runs out of steps may have up to 50 meV left. The size correction (after Kumagai and Oba) uses a static permittivity of 10.5 to 12.1 by axis.", "Only the nearest neighbours are listed, so longer bonds may be left out.", "The remaining notes are on the crystal's structure and ground state.", "Sm is calculated as trivalent, with its 4f electrons held in the core, so their moment and levels are left out. Its PAW file is pslibrary's, regenerated with an added f projector that was set by agreement with VASP.", "Sm's empty 4f level may really lie below the conduction band, and narrow the gap.", "The gap in r²SCAN is usually too narrow, unless a real 4f level lies inside it."], "caution": "Some of these results are doubtful; see the notes after them.", "values": {"stable_charges": null, "transition_levels": null, "formation_energy_with_fermi_level_at_valence_band_top_eV": null, "formation_energy_with_fermi_level_in_mid_gap_eV": null}, "structure": {"cell": {"a": 3.828, "c": 8.269}, "sites": [["Sm", "2d", "1/3", "2/3", 0.3207], ["C", "1a", 0, 0, 0], ["O", "2d", "1/3", "2/3", 0.6031], ["N", "2c", 0, 0, 0.1485]], "relaxed_in": "r²SCAN", "starting_structure": "a calculated one from the Materials Project"}, "ground_state": {"method": "r²SCAN", "program": "our DFT code", "energy_above_hull_meV_per_atom": 0, "magnetic_order_without_4f_moments": "none"}, "notes_on_the_results": {"notes": ["The band edges are HSE06's, by our DFT code, 5.0 eV apart. Aligned by the mean electrostatic potential, HSE06's valence-band top lies 0.54 eV below r²SCAN's, and its conduction-band bottom 0.29 eV above r²SCAN's, whose gap is 4.22 eV with the supercell's settings. The 4f electrons of Sm are held in the core, so any band edge, level or trapping that they would bring is left out. Unless it is said below, a deep level stays put while those edges move, so its depth changes by that edge's shift.", "The defect's levels aren't settled, since at a charge of +4, +3, +2, +1, 0 and −1 a run didn't finish or didn't settle.", "The study goes on without counting those runs of the defect, so none of the numbers below is settled. That leaves no calculated state at a charge of +4 and −1, though one there may be stable. It may lie far lower, so any formation energy below may be far too high, and any charge beyond those that were calculated is a guess. As the Fermi level rises through the gap, the defect's charge goes from +3 to +2, then +1, then 0, then −2. (+3/+2) lies 0.42 eV above the valence-band top and 4.63 eV below the conduction-band bottom. (+2/+1) lies 0.75 eV above the valence-band top and 4.29 eV below the conduction-band bottom. (+1/0) lies 2.31 eV above the valence-band top and 2.74 eV below the conduction-band bottom. (0/−2) isn't settled: at a charge of −1, a state that holds its hole may be missing. Whatever that state's energy, the charges 0 and −2 cross 3.72 eV above the valence-band top and 1.32 eV below the conduction-band bottom. The charge of 0 may not be stable at all, since the state at a charge of −1 may lie lower.", "At a charge of +3, it has 4 O at 1.65 to 1.70 Å, where Sm had 4 O at 2.30 to 2.34 Å and 3 N at 2.63 Å (of which 3 N are now 3.60 Å away), and lies 0.8 Å off the site. At a charge of +2, with one unpaired electron and 83% of the atoms' spin on one Cr, it has 4 O at 1.68 to 1.76 Å, where Sm had 4 O at 2.30 to 2.34 Å and 3 N at 2.63 Å (of which 3 N are now 3.51 to 3.56 Å away), and lies 0.8 Å off the site. At a charge of +1, with two unpaired electrons and 97% of the atoms' spin on one Cr, it has 4 O at 1.78 to 1.83 Å, where Sm had 4 O at 2.30 to 2.34 Å and 3 N at 2.63 Å (of which 3 N are now 3.44 Å away), and lies 0.7 Å off the site. At a charge of 0, with three unpaired electrons and 96% of the atoms' spin on one Cr, it has 4 O at 1.88 to 1.95 Å, where Sm had 4 O at 2.30 to 2.34 Å and 3 N at 2.63 Å (of which 3 N are now 3.20 to 3.43 Å away), and lies 0.6 Å off the site. At a charge of −2, with three unpaired electrons and 91% of the atoms' spin on one Cr, it has 3 O at 1.99 Å and 1 N at 2.14 Å, where Sm had 4 O at 2.30 to 2.34 Å and 3 N at 2.63 Å (of which 1 O is now 3.24 Å away and 2 N are now 3.76 Å away), and lies 0.9 Å off the site.", "Formation energy, not settled: 3.42 eV with the Fermi level in mid-gap (−0.06 eV at the valence-band top and 0.77 eV at the conduction-band bottom), under the conditions of growth that favour the defect most, with chemical potentials, counted from the elements at 0 K, of −0.69 eV for Cr and −2.79 eV for Sm, in equilibrium with elemental C, N₂ gas at 1000 K and 1 bar, solid Sm₂O₃ from the Materials Project and solid CrN from the Materials Project. Where the energy is below zero, the defect would form until it had moved the Fermi level.", "At a charge of +1 the defect can capture an electron from the conduction-band bottom, which frees 2.74 eV. Its luminescence isn't settled, since its levels aren't, so these numbers are only for information. The atoms then move, by 2.9 amu^½ Å in mass-weighted distance, and give 1.35 eV to phonons, so the emission peaks at 1.39 eV. Of that relaxation, 0.31 eV is the correction for the cell's size, mostly for the ions' polarisation beyond it. The motion and its forces are only those within the cell. By the forces that set off that motion, the phonons' mean energy is 72 meV, and so the Huang–Rhys factor is 19. That makes the band 0.74 eV wide at half its height in the cold, and 0.78 eV at 300 K. The two states' parabolas cross 0.36 eV up, which is the classical barrier to capture without light. Any error in HSE06's gap passes into these energies.", "At a charge of +4, +3, +2, +1, 0, −1 and −2 at least one starting structure didn't settle, or rearranged the whole cell, and is left out. Where Cr has a partly filled d or f shell, its levels are less sure, since r²SCAN misplaces such a shell."]}, "run_times": {"this_property": ["Our DFT code, r²SCAN single point (7 atoms, 108 k-points): 4 s on 4 vCPUs (Intel Xeon).", "Our DFT code, HSE06 single point with band energies (7 atoms, 75 k-points, bands at 2 k-points): 15 s on 16 vCPUs (Intel Xeon).", "Our DFT code, r²SCAN single point with band energies (7 atoms, 243 k-points, bands at 4 k-points): 6 s on 4 vCPUs (Intel Xeon).", "Our DFT code, r²SCAN DFPT Γ-point phonons, permittivity and Born charges with their ground state (7 atoms, 108 k-points, 144-point k-mesh for the field's response in a reduced basis, 400-point k-mesh for the sum of the electric susceptibility): 2.1 min on 4 vCPUs (AMD EPYC).", "pydefect, finite-size charge corrections, 38 runs: 1 to 4 s each on 4 vCPUs, summing to 93 s.", "Its runs, timed or not, include those on the perfect crystal, and any on an element, but not those behind its hull of competing phases."]}}